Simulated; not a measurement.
{"formula": "Mg3Sn", "space_group": "P6_3/mmc", "property": "relaxed structure and formation energy", "method": {"name": "r²SCAN", "program": "dft", "known_error": "On alloys and other crystals with few anions or none in our tests, it missed measured formation enthalpies by 0.05 eV per atom and volumes by 1.5% on average."}, "notes": ["A learned potential took the relaxation's first steps, and DFT finished it. No distortion of lower symmetry was looked for, except any that an order of spins or orbitals brings, so the crystal may be unstable against one.", "The values with spin–orbit coupling rest on a further run, with no atom moved. All the others leave it out.", "The hull is built from a list of measured and predicted phases of these elements, in the same method. Most of those were relaxed by a learned potential and then loosely by DFT, which in a few left the potential's cell as it was.", "The states at the Fermi level are averaged over about 0.1 eV.", "The formation energy is relative to hcp Mg and grey Sn.", "A real form can lie above another if it is made at high pressure or temperature. DFT can also misrank two forms, as r²SCAN puts rutile above anatase, and hcp Co above bcc.", "r²SCAN puts grey tin, the reference for Sn, about 0.1 eV per atom too far below white tin, the metal (against the real difference in Mehl et al., arXiv:2010.07168). So a metal's formation energy can be about 0.1 eV too high for each Sn atom, as our fit to measured intermetallics also finds, with a wide scatter. That changes its energy above the hull only where elemental Sn is a competing phase."], "values": {"formation_energy_eV_per_atom": -0.112, "energy_above_hull_meV_per_atom": 83, "cohesive_energy_eV_per_atom": 2.21, "band_gap_eV": 0.0, "states_at_fermi_level_per_eV_per_atom": 0.45, "unenhanced_sommerfeld_coefficient_mJ_per_K2_per_mol_of_atoms": 1.07, "density_g_per_cm3": 3.59, "volume_Å3_per_atom": 22.18, "magnetic_order": "none", "formation_energy_with_spin_orbit_eV_per_atom": -0.112, "band_gap_with_spin_orbit_eV": 0.0, "states_at_fermi_level_with_spin_orbit_per_eV_per_atom": 0.45, "dimensions_of_bonding": 3, "is_polar": false, "nearest_neighbours_Å": {"Mg–Mg": 3.12, "Mg–Sn": 3.14}, "neighbours": {"Mg": "8 Mg (2 at 3.12 and 6 at 3.16 Å) and 4 Sn (2 at 3.14 and 2 at 3.17 Å) [anticuboctahedron]", "Sn": "12 Mg (6 at 3.14 and 6 at 3.17 Å) [anticuboctahedron]"}, "lowest_mixture_of_other_formulas": [{"formula": "Mg2Sn", "space_group": "Fm-3m", "share_of_atoms": 0.75, "formation_energy_eV_per_atom": -0.26, "structure_is_from": "the Materials Project"}, {"formula": "Mg", "share_of_atoms": 0.25}], "energy_above_that_mixture_meV_per_atom": 83}, "structure": {"cell": {"a": 6.281, "c": 5.194}, "sites": [["Mg", "6h", 0.8343, 0.6686, 0.25], ["Sn", "2c", "1/3", "2/3", 0.25]], "relaxed_in": "r²SCAN", "before_relaxation": {"source": "a calculated one from the Materials Project", "space_group": "P6_3/mmc", "cell": {"a": 6.329, "c": 5.269}, "sites": [["Mg", "6h", 0.8343, 0.6686, 0.25], ["Sn", "2c", "1/3", "2/3", 0.25]]}}, "notes_on_the_results": {"notes": ["Another structure of this formula, one from the Materials Project in space group Pm-3m, lies 32 meV per atom below the crystal. That structure has a formation energy of −0.144 eV per atom and 22.1 Å³ per atom, and is listed with 4 atoms in its primitive cell. On its own mesh of k-points, that structure's gap is zero in r²SCAN.", "The relaxed crystal is itself among the listed phases, one from the Materials Project, and the Materials Project or the COD lists a sample in its space group.", "No moments survive from a start with parallel spins."]}, "run_times": {"relaxation_and_ground_state": ["r²SCAN single point, 4 runs (8 atoms): from 9 s (252 k-points, spin-polarised, light settings) to 16 s (640 k-points) on 4 vCPUs, summing to 47 s.", "r²SCAN relaxation (8 atoms, 288 k-points, 4 steps): 20 s on 4 vCPUs (AMD EPYC).", "r²SCAN single point with band energies (8 atoms, 392 k-points, bands at 136 k-points): 4 s on 16 vCPUs (AMD EPYC).", "r²SCAN single point with density of states (8 atoms, 150 k-points, 1,200-point k-mesh for the density of states): 8 s on 4 vCPUs (AMD EPYC).", "r²SCAN+SOC single point with density of states (8 atoms, 150 k-points, 1,200-point k-mesh for the density of states): 63 s on 16 vCPUs (AMD EPYC).", "Together these used 23 vCPU-minutes."]}}